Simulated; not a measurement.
{"film": "amorphous In–Ga–Zn oxide (In:Ga:Zn = 2:1:3)", "defect": "one added H", "method": "Plane-wave PAW DFT in VASP 6.6.1, with the potentials In_d, Ga_d_GW, Zn, O and H, at 450 eV, in a periodic amorphous cell of about 72 metal atoms, made self-consistent at the one k-point (¼, ¼, ¼). Each run begins with a rough one in PBEsol, which in a charged cell gives a BRMIX warning, as it starts from neutral atoms. Every run is a single point at a structure that r²SCAN relaxed in our DFT code, in a cell that a learned potential had quenched. A defect's structure is a minimum from a search about one site. It needn't be the lowest there, nor its charge the stable one. The cell has one defect for about 100 O, and a uniform background cancels any charge. Its O are matched to the perfect film's by the least movement, which also names any vacant site, and a distance from the defect is from the nearest of that site and its H. r²SCAN and LAK are meta-GGAs, and HSE06 is a screened hybrid. A quadrupole coupling, as NMR sees it, is C_Q = eQV_zz/h, where V_zz is the largest principal value in size of the electric field gradient at the nucleus, with the atoms at rest and no spin. η is that tensor's asymmetry, from 0 to 1, and near 1 the sign of C_Q means little. Q is 2.85783 for ²H, −25.58 for ¹⁷O, 772 for ¹¹⁵In, 107 for ⁷¹Ga and 122 for ⁶⁷Zn, in mb (Pyykkö, Mol. Phys. 116, 1328, 2018), the last good to 8%. The cores are frozen, so their polarisation is left out. The atoms described are any H, any hydroxyl's O, the nearest metal to any H on metal and, where electrons are trapped, the nearby metal or pair of metals whose spheres gain most s electrons in r²SCAN. Beside an H, those must also match the metals that hold the electrons in our DFT code. If that leaves no O or no metal, the most changed one is added, which is that within 4 Å whose 1s level the defect moves most, up or down. In, Ga and Zn count as bonded to O within 2.65, 2.35 and 2.5 Å, and to H within 2.45, 2.2 and 2.25, and H to O within 1.3.", "film's_making": "The film is modelled by 7 cubic, periodic and stoichiometric cells of 162 atoms, with no surface and no hydrogen of their own. A learned potential cooled each from a melt, at 10 K/ps from 1,900 to 700 K, at no pressure. 3 more of this film's cells were dropped for beginning to crystallise. r²SCAN relaxed the cells to zero pressure, though a cube keeps a shear stress of about 1 GPa, and aged them: it put a vacancy (neutral, and +2) or a proton at each O, or a hydride beside each metal atom, relaxed, undid that and relaxed again, and kept any form that was over 0.04 eV lower with no O–O or metal–metal bond. A wider search can still find lower ones. A sputtered or ALD film isn't made so, and its structure may differ.", "known_errors": "Against PySCF's r²SCAN with all electrons in 11 small molecules, the gradients at In, Ga and Zn were on average 10 to 12% too small with the usual potentials, and 2 to 4% with semicore ones, which free the next s and p shells. With either they were about 4% too small at O, and 3% too large at H. In four cells of amorphous InGaZnO₄, semicore potentials raised In's by 10%, Ga's by 9% and Zn's by 4%. No value here is corrected for that. In five defects' cells with the usual potentials, a cutoff of 600 eV or four k-points moved an element's in r²SCAN by under 1% on average. No larger cell was tried, and no second code has repeated a film.", "lab_check": "Against seven measured couplings of Zn, Ga and O in crystalline oxides and hydroxides, r²SCAN's median miss was 20%, which misses our bar of 15%, LAK's 20% and HSE06's 18%. r²SCAN's were 20 to 26% too small at three Ga, 43% at the one Zn, and up to 17% too large at three O. With semicore potentials, which we tried afterwards, its median miss was 18%. We found none at In or H, or in a film.", "series": "Quadrupole couplings: added H atoms in amorphous In–Ga–Zn oxide (In:Ga:Zn = 2:1:3)", "cell": {"name": "cell 5, site 154", "atoms_with_no_defect": "In24 Ga12 Zn36 O90", "side_Å": 12.71, "film's_density_g/cm³": 6.06}, "charge": "−1", "hydrogen_is": "a hydroxyl", "atoms_within_4_Å_of_the_defect_or_described_below,_by_their_numbers_in_this_cell,_xyz_in_Å": "H 162: 0.00 0.00 0.00; O 89: -0.68 -0.68 -0.01; Zn 47: 0.30 -2.14 -1.21; O 155: 0.10 2.54 -0.31; Zn 41: -2.38 -0.05 -0.97; In 4: -1.79 -0.83 1.98; O 156: 1.85 -2.13 0.04; O 143: 0.41 -0.88 -2.76; Ga 27: -1.51 2.46 0.61; O 141: -1.81 1.38 2.09; O 159: 2.94 0.70 -0.68; In 9: 2.12 2.37 0.54; O 153: -2.57 1.83 -0.78; Zn 40: 3.20 -0.72 0.77; O 137: 2.69 0.57 2.10; O 154: -0.36 -0.45 3.46; O 95: -3.40 -0.83 0.53; Zn 45: 1.09 -2.95 1.66; In 20: 2.41 -0.15 -2.63; O 81: -0.82 -2.88 2.16; O 131: -2.52 -1.30 -2.38; Ga 34: -1.24 -0.76 -3.52", "about_this_form": ["In r²SCAN this form's highest filled level lies over the conduction edge or within 0.3 eV of it, so in a larger cell the band may take its electrons.", "Its H is bonded as at charge +1, and metals nearby trap the two further electrons. Except in Ga-rich films with no In, such forms nearly always lie over their site's form at +1 in HSE06, even with the Fermi level at the conduction edge.", "The film doesn't go back once this defect is undone, so its changes include a lasting rearrangement."], "nuclei": [{"nucleus": "²H of atom 162", "is": "a hydroxyl's H", "neighbours_(and_how_many_O_each_metal_has)": "nearest O at 0.967 and 2.56 Å; its O has Zn at 2.05 Å (4 O), Zn at 2.13 Å (4 O), In at 2.29 Å (6 O)", "C_Q_MHz": {"r²SCAN": 0.302, "LAK": 0.303, "HSE06": 0.303}, "η": {"r²SCAN": 0.03, "LAK": 0.04, "HSE06": 0.03}}, {"nucleus": "¹⁷O of atom 89", "is": "a hydroxyl's O", "neighbours_(and_how_many_O_each_metal_has)": "Zn at 2.05 Å (4 O), Zn at 2.13 Å (4 O), In at 2.29 Å (6 O); H at 0.967 Å", "from_the_defect_Å": 0.97, "in_the_perfect_film": "Zn at 1.97 Å (4 O), Zn at 2.01 Å (4 O), In at 2.14 Å (6 O), In at 2.26 Å (6 O)", "moved_from_there_Å": 0.11, "in_the_perfect_film_in_r²SCAN": {"C_Q_MHz": 2.15, "η": 0.54}, "C_Q_MHz": {"r²SCAN": -6.64, "LAK": -6.96, "HSE06": -6.61}, "η": {"r²SCAN": 0.26, "LAK": 0.23, "HSE06": 0.28}}, {"nucleus": "¹¹⁵In of atom 9", "is": "a metal with a share of the trapped electrons", "neighbours": "O at 2.20, 2.23, 2.26 and 2.45 Å; nearest metal Zn at 2.65 Å", "from_the_defect_Å": 3.23, "in_the_perfect_film": "O at 2.12, 2.14, 2.19, 2.21, 2.26 and 2.59 Å; nearest metal Zn at 3.18 Å", "moved_from_there_Å": 2.2, "s_electrons_gained_in_r²SCAN": 0.22, "in_the_perfect_film_in_r²SCAN": {"C_Q_MHz": -183, "η": 0.92}, "C_Q_MHz": {"r²SCAN": -297, "LAK": -311, "HSE06": -321}, "η": {"r²SCAN": 0.43, "LAK": 0.39, "HSE06": 0.4}}], "other_atoms_within_4_Å": {"columns": "the atom (and its neighbours), its distance from the defect in Å, C_Q in MHz in the perfect film in r²SCAN, the same here in r²SCAN, LAK and HSE06, and η here in r²SCAN", "rows": ["Zn 47 (4 O) 2.48 21.7 23.3 23.9 24.0 0.56", "O 155 (InGa2) 2.56 5.04 4.92 4.67 5.22 0.47", "Zn 41 (4 O) 2.57 -19.2 -22.5 -22.8 -23.6 0.93", "In 4 (6 O) 2.80 -183 -196 -195 -207 0.90", "O 156 (InZn3, was In2Zn2) 2.82 -1.80 -1.36 -1.27 -1.47 0.95", "O 143 (InGaZn) 2.93 4.13 4.73 4.36 4.97 0.86", "Ga 27 (4 O, was 5 O) 2.95 9.9 18.8 18.7 19.4 0.55", "O 141 (InGaZn2) 3.09 -1.95 -2.11 -1.99 -2.19 0.92", "O 159 (In3Zn, was In3) 3.10 5.83 2.20 2.16 2.35 0.92", "O 153 (InGaZn) 3.25 5.21 5.04 4.74 5.23 0.56", "Zn 40 (4 O) 3.37 -27.6 -23.2 -23.6 -24.4 0.23", "O 137 (In3Zn) 3.46 -2.98 2.27 2.18 2.61 0.87", "O 154 (In2Zn2, was In3Zn) 3.51 2.62 -2.34 -2.11 -2.61 0.72", "O 95 (In2GaZn) 3.54 2.32 2.39 2.34 2.43 0.43", "Zn 45 (4 O) 3.56 -13.8 -11.7 -12.0 -12.2 0.90", "In 20 (6 O) 3.57 112 -204 -203 -213 0.71", "O 81 (InZn3) 3.69 -1.27 -2.02 -1.90 -2.03 0.46", "O 131 (InGaZn) 3.70 5.00 4.87 4.48 5.10 0.16", "Ga 34 (4 O) 3.81 18.9 16.1 16.2 16.9 0.84"]}, "run_times": ["r²SCAN ground state, with core levels and field gradients, in VASP, 2 runs (162 to 163 atoms): 600 to 754 s each on 16 vCPUs (AMD EPYC).", "LAK ground state, with core levels and field gradients, in VASP (163 atoms): 838 s on 16 vCPUs (AMD EPYC).", "HSE06 ground state, with core levels and field gradients, in VASP (163 atoms): 3,037 s on 16 vCPUs (Intel Xeon)."]}